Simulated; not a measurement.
{"formula": "Ra2In2O5", "space_group": "Ima2", "property": "point defect", "of": {"defect": "In vacancy", "site": ["In", "4b", 0.25, 0.5599, 0.0163]}, "method": {"name": "HSE06 supercell at one k-point, with the atoms held where r²SCAN left them after a search in PBEsol, and corrected for its size", "program": "VASP 6.6.1, with our DFT code for the band gap and the permittivities, and pydefect 0.10.1 for the correction", "known_error": "This sort of defect wasn't checked systematically, but donors' levels deeper than 0.1 eV were 0.3 eV from measured ones on average, and anion vacancies' 0.5 eV."}, "notes": ["VASP then ran HSE06 on seven of the defect's structures and on the perfect cell, with the atoms held. Those are the states that were stable in r²SCAN or might become so, and the hybrid hasn't tested any other charge. The valence-band top is the perfect cell's highest level, moved by r²SCAN's step from its k-point to the true top, and the gap of 1.9 eV is HSE06's by our DFT code. These values leave out spin–orbit coupling, which hardly changes the ground state's gap.", "Only the nearest neighbours are listed, so longer bonds may be left out.", "The remaining notes are on the crystal's structure and ground state.", "Nearly all the compounds of Ra from which the hull is built are copies of like elements' compounds, so a missing competing phase is likelier than usual.", "The gap of an oxide of Zn, Cd, In or tetravalent Sn in r²SCAN is often half the real one."], "caution": "Some of these results are doubtful; see the notes after them.", "values": {"host_band_gap_eV": 1.89, "stable_charges": [2, 1, 0, -1, -3], "transition_levels": [{"charges": "+2/+1", "above_valence_band_eV": 0.29, "below_conduction_band_eV": 1.6}, {"charges": "+1/0", "above_valence_band_eV": 0.73, "below_conduction_band_eV": 1.15}, {"charges": "0/-1", "above_valence_band_eV": 1.34, "below_conduction_band_eV": 0.55}, {"charges": "-1/-3", "above_valence_band_eV": 1.54, "below_conduction_band_eV": 0.35}]}, "structure": {"cell": {"a": 16.945, "b": 6.203, "c": 6.092}, "sites": [["Ra", "8c", 0.1112, 0.0101, 0], ["In", "4a", 0, 0, 0.4961], ["In", "4b", 0.25, 0.5599, 0.0163], ["O", "4b", 0.25, 0.6521, 0.3433], ["O", "8c", 0.0064, 0.7459, 0.2497], ["O", "8c", 0.1366, 0.0491, 0.4784]], "relaxed_in": "r²SCAN", "starting_structure": "a guess, made by putting other elements into another crystal's structure, with its cell estimated from like compounds, by learned potentials and a fit to DFT's volumes"}, "ground_state": {"method": "r²SCAN", "program": "our DFT code", "energy_above_hull_meV_per_atom": 10, "magnetic_order": "none"}, "notes_on_the_results": {"notes": ["Charges from +3 to −3 were calculated, in a supercell of 72 atoms whose images lie 9.5 Å apart. There, at one mean-value k-point, away from Γ, VASP relaxed 52 defect structures with PBEsol, and then, with r²SCAN, the best at each charge that the defect held. A relaxation stops, often at its first step in the second functional, once it is predicted to gain under 4 meV more in the first or 8 meV in the second, and that gain is counted. One that runs out of steps may have up to 50 meV left. The size correction (after Kumagai and Oba) uses a static permittivity of 13.5 to 16.4 by axis. Of two sites it is on the one that is lowest at a charge of −3, by 0.58 eV in PBEsol. Its other charges were started only there, and on another site its levels may differ.", "As the Fermi level rises through the gap, the defect's charge goes from +2 to +1, then 0, then −1, then −3. (+2/+1) lies 0.29 eV above the valence-band top and 1.60 eV below the conduction-band bottom. (+1/0) lies 0.73 eV above the valence-band top and 1.15 eV below the conduction-band bottom. (0/−1) lies 1.34 eV above the valence-band top and 0.55 eV below the conduction-band bottom. (−1/−3) lies 1.54 eV above the valence-band top and 0.35 eV below the conduction-band bottom. It takes more than one electron at once (negative U), and there the charge −2 lies 0.24 eV higher.", "Counting from the valence-band top, the study from r²SCAN's energies, in the same gap, has (+2/+1) at 0.24 eV; (+1/0) at 0.49 eV; (0/−1) at 1.22 eV; (−1/−3) at 1.53 eV.", "At a charge of −3, one O atom nearby moves 1.7 Å away from the site, and then has 2 In at 2.08 to 2.24 Å and 2 Ra at 2.62 Å. At a charge of −1, one O atom nearby moves 3.2 Å, into the empty site, and then has 1 O at 1.50 Å, while 2 other O atoms move 1.8 to 2.2 Å away from the site. At a charge of 0, with one unpaired electron and 96% of the atoms' spin on two O, one O atom nearby moves 3.0 Å, into the empty site, and then has 1 O at 1.36 Å, while 2 other O atoms move 1.8 to 2.1 Å away from the site. At a charge of +1, one O atom nearby moves 2.7 Å, into the empty site, and then has 1 O at 1.52 Å, while 2 other O atoms move 1.7 to 1.9 Å, and 3 atoms have between them formed 2 O–O bonds of 1.40 to 1.52 Å. At a charge of +2, with one unpaired electron and 97% of the atoms' spin on three O, one O atom nearby moves 2.6 Å, into the empty site, and then has 1 O at 1.42 Å, while 2 other O atoms move 1.7 to 1.9 Å, and 3 atoms have between them formed 2 O–O bonds of 1.32 to 1.42 Å.", "At a charge of +2, HSE06 leaves a force of 1.4 eV/Å, net of any in the perfect cell, on an atom, so that state might gain up to some tenths of an eV by relaxing.", "At a charge of −1 at least one starting structure didn't settle, or rearranged the whole cell, and is left out. At a charge of −1 or above, the vacancy's holes can bond the anions around it in many ways. So further starting structures brought those anions together, or moved one towards the empty site. The most promising new structures, if any, were also relaxed in r²SCAN, and count where it finds them clearly lower. A still lower one isn't ruled out. That near the valence-band top, and at so high a charge, (+2/+1) may not lie in the gap at all, given the error of the correction for the cell's size."]}, "run_times": {"this_property": ["Our DFT code, r²SCAN single point (18 atoms, 32 k-points): 44 s on 4 vCPUs (Intel Xeon).", "Our DFT code, HSE06 single point with band energies (18 atoms, 32 k-points, bands at 1 k-point): 2.8 min on 32 vCPUs (Intel Xeon).", "Our DFT code, r²SCAN single point with band energies (18 atoms, 64 k-points, bands at 4 k-points): 84 s on 4 vCPUs (Intel Xeon).", "Our DFT code, r²SCAN DFPT Γ-point phonons, permittivity and Born charges with their ground state (18 atoms, 75 k-points, 192-point k-mesh for the field's response in a reduced basis): 44 min on 16 vCPUs (Intel Xeon).", "pydefect, finite-size charge corrections, 65 runs: 2 to 4 s each on 4 vCPUs, summing to 2.8 min.", "Its runs, timed or not, include those on the perfect crystal, and the semilocal search for the defect's structures."]}}